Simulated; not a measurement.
{"formula": "Y2RhIrIn4", "space_group": "Amm2", "property": "optical response and colour of a metal", "method": {"name": "r²SCAN", "program": "dft", "known_error": "In our tests on 21 metals, its reflectance near 633 nm missed the measured one by 4 percentage points in the median, but by 19 to 28 in copper, TiN and AuAl₂, and in an earlier test by 38 in VN."}, "notes": ["The spectrum is that of independent particles, without local fields or spin–orbit coupling. The free electrons' damping isn't calculated, but taken as 0.1 eV. The transitions between bands are smeared by 0.1 eV, and their lifetimes, which would smooth peaks and dips, are left out.", "A reflectance is a flat surface's at normal incidence, and the colour is that of its mirror reflection in daylight. They and ε are means over polarisations. The film is free-standing and has that mean ε, and the sunlight is AM1.5G. The sphere is far smaller than the wavelength, and a value for a range is a mean over photon energy. The dip is the lowest clear local minimum from 390 to 750 nm, and its place is only rough.", "The lowest plasmon is taken as the first energy at which ε₁ rises through zero with an ε₂ under 2, or under 5 if that zero is sharp. The strongest peak of energy loss can lie far higher. Over 8 eV ε₁ often grazes zero, so the plasmon can be many eV wide, and another zero could have counted. Its energy hasn't been tested against measurement."], "structure": {"cell": {"a": 7.875, "b": 4.331, "c": 10.201}, "sites": [["Y", "2a", 0, 0, 0], ["Y", "2b", 0.5, 0, 0.1392], ["Rh", "2a", 0, 0, 0.2847], ["Ir", "2b", 0.5, 0, 0.8486], ["In", "4c", 0.198, 0, 0.7114], ["In", "4c", 0.2994, 0, 0.4241]], "relaxed_in": "r²SCAN", "starting_structure": "a calculated one from the Open Quantum Materials Database"}, "values": {"unscreened_plasma_energy_of_free_electrons_eV": 4.14, "least_unscreened_plasma_energy_over_polarisations_eV": 3.89, "polarisation_of_plasmon_and_onset": "none, as they are those of the mean ε", "lowest_plasmon_eV": 12.8, "interband_onset_eV": null, "reflectance_percent": {"450 nm": 51, "550 nm": 48, "633 nm": 52, "650 nm": 52}, "permittivity_at_633_nm": {"ε1": 0.77, "ε2": 17}, "dip_in_reflectance": {"wavelength_nm": 520, "reflectance_percent": 47}, "interband_ε2": {"0.5 eV": 45, "0.75 eV": 33, "1 eV": 27, "1.25 eV": 21, "1.5 eV": 20, "2 eV": 16, "3 eV": 16, "5 eV": 7.9}, "colour_CIELAB": {"L*": 75, "a*": 4, "b*": -1, "C*": 4}, "sunlight_absorbed_by_an_opaque_piece_percent": 44, "daylight_through_a_10_nm_film_percent": 28, "width_of_hyperbolic_range_eV": 0.0, "absorption_of_a_small_sphere_in_water_um2_per_um3": {"400 to 700 nm": 15, "700 to 1350 nm": 6.4}, "mean_interband_ε2_from_800_to_2500_nm": 28}, "ground_state": {"method": "r²SCAN", "program": "dft", "energy_above_hull_meV_per_atom": 2, "magnetic_order": "none"}, "notes_on_the_results": {"notes": ["The free electrons' plasma energy is 4.14 eV (4.2 along a, 4.3 along b and 3.9 along c). The mean ε₁ first rises through zero at 1.72 eV, but with an ε₂ of 19 that is too damped to count as a plasmon. The lowest zero that is sharp, or has little loss, is the plasmon at 12.80 eV.", "The mean ε₂ of the transitions between bands is already over 1 at 0.3 eV, the lowest energy that is looked at, so no onset is given. A clear window, in which it stays under 1 just above the plasmon, is looked for only where the plasmon lies under 5 eV.", "At 633 nm, by axis, ε is 2.7 + 15i along a, −6.4 + 15i along b and 6.0 + 21i along c. Depending on the polarisation, it reflects 46% along a, 59% along b and 50% along c, a contrast of 13 points.", "The absorption of a small sphere of it in water has no strong, clear peak between 0.5 and 5 eV, but rises to 62 μm² per μm³ by 5 eV. The sphere's plasmon needs ε₁ near −3.5 and a small ε₂.", "From 3.49 eV to 5.60 eV, ε₁ is negative for one polarisation and positive for another, and that is the widest of several such stretches. But to count as hyperbolic it has to be larger in size than ε₂ in both, and no such range is 0.05 eV wide. Within that stretch it comes nearest at 4.69 eV, where ε is −0.87 + 7.5i along a, 2.1 + 8.3i along b and −2.4 + 9.2i along c."]}, "run_times": {"this_property": ["r²SCAN single point with independent-particle optics (8 atoms, 400 k-points, 200-point k-mesh for the optics, 126 bands, k·p interpolation between the k-points): 89 s on 4 vCPUs (AMD EPYC)."]}}